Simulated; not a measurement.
{"formula": "TlCdSF", "space_group": "R-3m", "property": "spin–orbit splittings at the band edges", "method": {"name": "r²SCAN with spin–orbit coupling", "program": "dft", "known_error": "In our tests on 11 semiconductors with no atom heavier than tellurium, r²SCAN's split-off energies were typically 5% under the measured ones (in Carrier and Wei, arXiv:cond-mat/0403409), while its gaps are usually too narrow, and its spin splittings have had only one test against measurement (Sakano et al., arXiv:1205.3005)."}, "notes": ["The bands, and so the gap, were made self-consistent with spin–orbit coupling, with no atom moved.", "The crystal has an inversion, which with time reversal keeps every level twofold, so no band's spins are split.", "Coordinates of k are in the reciprocal axes of the conventional cell.", "The remaining notes are on the crystal's structure and ground state.", "Without spin–orbit coupling, the gap in r²SCAN+rVV10 of a halide of Tl or Pb is typically about 10% too narrow."], "values": {"r²SCAN_gap_without_the_coupling_eV": 1.83, "r²SCAN_gap_with_the_coupling_eV": 1.84, "valence_top_at": "near k = (0.04, 0.04, 0)", "conduction_bottom_at": "Γ", "valence_spin_splitting_meV": 0, "valence_spin_splitting_coefficient_α_eV_Å": 0, "conduction_spin_splitting_meV": 0, "conduction_spin_splitting_coefficient_α_eV_Å": 0}, "structure": {"cell": {"a": 4.312, "c": 35.591}, "sites": [["Tl", "6c", 0, 0, 0.1226], ["Cd", "6c", 0, 0, 0.2988], ["S", "6c", 0, 0, 0.3768], ["F", "6c", 0, 0, 0.1911]], "relaxed_in": "r²SCAN+rVV10", "starting_structure": "a calculated one from the Open Quantum Materials Database"}, "ground_state": {"method": "r²SCAN+rVV10", "program": "dft", "energy_above_hull_meV_per_atom": 98, "magnetic_order": "none"}, "notes_on_the_results": {"notes": ["Without the coupling, neither edge is a threefold level that lies clear of the other bands, so no split-off energy is given."]}, "run_times": {"this_property": ["r²SCAN single point, 2 runs (8 atoms): 5 s (64 k-points) and 8 s (242 k-points) on 4 vCPUs (AMD EPYC).", "r²SCAN single point with band energies, 4 runs (8 atoms, 64 k-points): from 6 s (bands at 12 k-points) to 8 s (bands at 48 k-points) on 4 vCPUs (AMD EPYC), summing to 26 s.", "r²SCAN+SOC single point with band energies (8 atoms, 64 k-points, with a search for the band edges over many further k-points): 5 s on 16 vCPUs (AMD EPYC).", "Together these used 3.9 vCPU-minutes."]}}